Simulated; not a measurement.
{"material": "amorphous B₁O₁.₀₉N₀.₂₇ on GaN", "family": "amorphous insulators on GaN and silicon carbide", "design": {"channel": "GaN", "host": "B", "guest": null, "share": 0.2, "nitrogen": 0.2}, "what": "one cell of amorphous B₁O₁.₀₉N₀.₂₇", "formula": "B58N16O63", "method": "Quenched from the melt with the learned potential PET-MAD, which also gave the vibrations, and relaxed with its cell in r²SCAN (our DFT code). The gap with vibrations is from one snapshot, so its difference from the gap at rest is noisy. A gap is at Γ. It passes over one filled level for every 20 anions, and up to as many empty ones that are spread over fewer than ten atoms. The optical permittivity is from r²SCAN in VASP.", "check_against_measurements": {"summary": "Barriers for holes were compared with 18 photoemission values from three groups, mostly of simple oxides on GaN. A change of insulator within one group's values was 0.63 eV off, against 1.03 eV for predicting no change, but among the metal oxides alone it was hardly better than predicting no change. Barriers for electrons failed the same check (1.6 eV off, no better than no change), and oxynitrides, the interface's own dipole and the other properties are unchecked.", "properties": {"barrier for holes": {"bar": "missed, with an error in a change of 0.63 eV, where 0.5 was allowed and predicting no change gives 1.03", "least_change_taken_as_resolved": "0.65 eV"}}, "failed": {"barrier for electrons": "an error in a change of 1.63 eV, against a bar of 0.50 and 1.60 for predicting no change"}}, "known_limit": "Against 12 measured cases on GaN and SiC, ten of this method's conduction edges were within about 0.8 eV, as often high as low. MgO's was about 3 eV too low, and that of an oxide of Al and Ti 1.5 eV too high. So a change in the barrier for electrons between insulators was no better than predicting none.", "caveats": ["By our own rule, a cell is partly crystallised if its cations' strongest Bragg peak is over half a perfect crystal's. Glassy ones have 0.15 to 0.4 of it, and some lie between.", "The hybrid's gaps of these glasses can miss those of real films by about 2 eV either way. Silica's is 9.9 eV against a measured 8.9 (Afanas'ev and Stesmans, 2000), and MgO's barriers on GaN are 2.3 eV for holes and 0.1 for electrons, against a measured 1.2 and 2.8 (Supardan and colleagues, 2019)."], "quench_ps": 14.4, "partly_crystallised": false, "density_g_cm3": 1.631, "optical_permittivity_zz": 2.183, "gap_ev": {"r2scan": 5.34, "hse06": 6.281, "dielectric_dependent_pbe0": 8.992, "dielectric_dependent_pbe0_with_vibrations": 8.639}, "cations": {"B": {"anions_around": 2.983, "median_bond_angstrom": 1.374}}, "largest_force_left_ev_angstrom": 0.049, "structure_from_learned_potential": {"lattice_angstrom": [[12.307, 0.0, 0.0], [0.0, 12.307, 0.0], [0.0, 0.0, 12.307]], "sites_fractional": [["O", 0.5474, 0.9026, 0.0441], ["B", 0.2434, 0.4602, 0.9099], ["O", 0.3206, 0.6298, 0.7285], ["B", 0.3416, 0.5155, 0.1954], ["O", 0.7845, 0.3566, 0.6311], ["O", 0.4851, 0.4678, 0.461], ["O", 0.2725, 0.823, 0.3459], ["O", 0.9714, 0.7683, 0.7248], ["O", 0.4166, 0.27, 0.6944], ["N", 0.186, 0.945, 0.889], ["B", 0.7808, 0.2826, 0.1988], ["O", 0.2768, 0.4788, 0.6211], ["B", 0.1205, 0.2654, 0.3466], ["B", 0.5313, 0.847, 0.2711], ["B", 0.2168, 0.3302, 0.7774], ["B", 0.2732, 0.0164, 0.6083], ["N", 0.1094, 0.4001, 0.5636], ["B", 0.5819, 0.0054, 0.0239], ["N", 0.6989, 0.9147, 0.4932], ["B", 0.988, 0.9538, 0.2073], ["O", 0.2568, 0.4468, 0.433], ["B", 0.2804, 0.3947, 0.3379], ["B", 0.225, 0.9637, 0.7788], ["O", 0.0898, 0.0004, 0.1975], ["B", 0.2276, 0.6371, 0.7909], ["B", 0.1655, 0.7693, 0.3597], ["B", 0.8772, 0.8845, 0.361], ["N", 0.4969, 0.7572, 0.9214], ["B", 0.6104, 0.1557, 0.6525], ["O", 0.5705, 0.3336, 0.35], ["B", 0.6147, 0.1306, 0.1836], ["B", 0.8863, 0.8399, 0.7313], ["O", 0.7525, 0.3679, 0.2724], ["O", 0.5713, 0.1177, 0.7497], ["O", 0.9527, 0.4023, 0.6852], ["N", 0.5854, 0.9359, 0.3209], ["B", 0.9097, 0.5281, 0.418], ["N", 0.1918, 0.4548, 0.0155], ["B", 0.9753, 0.3121, 0.1352], ["B", 0.0277, 0.3943, 0.4798], ["O", 0.4263, 0.864, 0.237], ["N", 0.605, 0.2717, 0.6358], ["B", 0.6574, 0.5528, 0.1785], ["O", 0.4897, 0.6544, 0.4009], ["O", 0.0476, 0.3381, 0.387], ["O", 0.2484, 0.5712, 0.2082], ["N", 0.0763, 0.1576, 0.3221], ["O", 0.8206, 0.009, 0.9679], ["O", 0.0088, 0.5784, 0.3924], ["O", 0.6359, 0.0654, 0.0984], ["B", 0.1964, 0.6731, 0.1778], ["B", 0.5037, 0.5012, 0.0544], ["O", 0.7117, 0.0008, 0.8083], ["O", 0.5789, 0.7466, 0.2595], ["B", 0.0618, 0.3966, 0.6722], ["B", 0.3319, 0.2022, 0.6815], ["B", 0.6849, 0.3453, 0.5861], ["O", 0.9699, 0.901, 0.3026], ["B", 0.8375, 0.597, 0.2548], ["B", 0.5555, 0.6519, 0.3116], ["B", 0.5217, 0.4756, 0.8496], ["O", 0.4061, 0.6133, 0.5614], ["O", 0.2271, 0.1296, 0.1973], ["O", 0.2813, 0.7564, 0.1672], ["B", 0.0209, 0.6421, 0.3006], ["O", 0.1886, 0.9935, 0.6791], ["O", 0.3354, 0.9375, 0.7941], ["O", 0.3589, 0.4327, 0.2687], ["B", 0.0964, 0.9371, 0.9637], ["B", 0.6571, 0.3087, 0.2874], ["O", 0.8696, 0.8906, 0.8286], ["N", 0.3065, 0.9455, 0.5183], ["O", 0.1484, 0.8145, 0.4639], ["B", 0.1776, 0.3673, 0.0856], ["B", 0.3357, 0.5729, 0.6356], ["O", 0.8205, 0.5599, 0.3597], ["B", 0.6159, 0.9826, 0.544], ["B", 0.1712, 0.5715, 0.9979], ["N", 0.679, 0.2213, 0.2115], ["N", 0.1202, 0.7031, 0.2815], ["O", 0.5071, 0.9524, 0.5461], ["O", 0.4272, 0.0374, 0.3915], ["O", 0.0747, 0.3449, 0.1317], ["O", 0.8168, 0.8626, 0.6473], ["B", 0.6885, 0.9133, 0.3761], ["B", 0.803, 0.8798, 0.5392], ["N", 0.219, 0.5731, 0.8868], ["B", 0.3302, 0.8135, 0.2427], ["O", 0.1196, 0.3812, 0.7644], ["B", 0.2454, 0.8702, 0.4578], ["B", 0.6171, 0.0559, 0.8294], ["N", 0.9185, 0.4401, 0.4954], ["B", 0.5169, 0.315, 0.7025], ["B", 0.0898, 0.7448, 0.0031], ["B", 0.3024, 0.9184, 0.9015], ["O", 0.6476, 0.0836, 0.5766], ["B", 0.9167, 0.995, 0.022], ["O", 0.4867, 0.4554, 0.9525], ["O", 0.3369, 0.1078, 0.6207], ["B", 0.5213, 0.6718, 0.8704], ["B", 0.9719, 0.137, 0.3618], ["O", 0.0952, 0.8507, 0.036], ["B", 0.4609, 0.5749, 0.4737], ["B", 0.5136, 0.0318, 0.3207], ["B", 0.7998, 0.9678, 0.8668], ["O", 0.2859, 0.3751, 0.8517], ["O", 0.1479, 0.7047, 0.7521], ["N", 0.8792, 0.2746, 0.1442], ["O", 0.9116, 0.9662, 0.1293], ["O", 0.2342, 0.2345, 0.7232], ["B", 0.2463, 0.2382, 0.2064], ["O", 0.5489, 0.5826, 0.8202], ["O", 0.6103, 0.515, 0.0849], ["O", 0.5976, 0.5575, 0.2736], ["B", 0.0493, 0.7335, 0.7973], ["O", 0.7772, 0.8897, 0.3133], ["O", 0.5618, 0.0511, 0.924], ["O", 0.8822, 0.1188, 0.3992], ["O", 0.3656, 0.8915, 0.9849], ["O", 0.5236, 0.1133, 0.2491], ["N", 0.1374, 0.6585, 0.0654], ["B", 0.5726, 0.4063, 0.4341], ["O", 0.2597, 0.2977, 0.1129], ["O", 0.0338, 0.7253, 0.9065], ["N", 0.2269, 0.2935, 0.3093], ["B", 0.8793, 0.4044, 0.6012], ["O", 0.0129, 0.01, 0.9663], ["O", 0.7624, 0.5868, 0.1745], ["B", 0.1324, 0.0908, 0.2404], ["B", 0.4193, 0.9796, 0.4849], ["O", 0.9361, 0.6435, 0.2277], ["O", 0.5338, 0.4025, 0.7689], ["B", 0.4706, 0.8491, 0.9816], ["B", 0.2164, 0.4396, 0.5364], ["O", 0.6618, 0.4107, 0.5003], ["O", 0.8882, 0.8613, 0.4691], ["O", 0.4171, 0.5333, 0.1148]]}, "structure_after_r2scan": {"lattice_angstrom": [[12.516, -0.314, -0.179], [-0.314, 12.62, -0.285], [-0.179, -0.285, 11.997]], "sites_fractional": [["O", 0.5564, 0.9241, 0.0707], ["B", 0.2346, 0.4646, 0.8958], ["O", 0.2966, 0.6331, 0.7133], ["B", 0.3316, 0.5115, 0.1882], ["O", 0.7749, 0.3538, 0.6068], ["O", 0.4651, 0.4887, 0.4575], ["O", 0.2811, 0.8189, 0.3524], ["O", 0.9578, 0.7601, 0.7303], ["O", 0.4339, 0.2564, 0.7458], ["N", 0.2069, 0.9335, 0.9045], ["B", 0.7448, 0.3317, 0.1758], ["O", 0.261, 0.476, 0.6049], ["B", 0.0937, 0.2613, 0.3112], ["B", 0.5373, 0.8449, 0.2738], ["B", 0.2204, 0.3287, 0.7572], ["B", 0.2954, 0.0106, 0.6236], ["N", 0.102, 0.3774, 0.5404], ["B", 0.6122, 0.0091, 0.0334], ["N", 0.7071, 0.9256, 0.5033], ["B", 0.0015, 0.9267, 0.2301], ["O", 0.2455, 0.432, 0.412], ["B", 0.2596, 0.3837, 0.3097], ["B", 0.2472, 0.9537, 0.7945], ["O", 0.1045, 0.9723, 0.2374], ["B", 0.2106, 0.6361, 0.7822], ["B", 0.1741, 0.7648, 0.3667], ["B", 0.8757, 0.868, 0.3731], ["N", 0.5165, 0.7648, 0.9494], ["B", 0.6266, 0.1667, 0.6693], ["O", 0.5511, 0.3529, 0.353], ["B", 0.6275, 0.1451, 0.1939], ["B", 0.8903, 0.8415, 0.7388], ["O", 0.6926, 0.4214, 0.2315], ["O", 0.618, 0.1362, 0.7767], ["O", 0.9496, 0.3579, 0.6601], ["N", 0.5954, 0.9349, 0.3249], ["B", 0.9133, 0.5204, 0.4124], ["N", 0.1837, 0.4542, 0.0025], ["B", 0.9419, 0.3505, 0.1115], ["B", 0.0181, 0.3811, 0.4563], ["O", 0.432, 0.8568, 0.243], ["N", 0.6008, 0.2752, 0.6469], ["B", 0.6589, 0.5381, 0.1972], ["O", 0.4681, 0.664, 0.3861], ["O", 0.0254, 0.3322, 0.3541], ["O", 0.242, 0.5633, 0.2088], ["N", 0.0526, 0.1522, 0.2893], ["O", 0.8611, 0.0181, 0.9837], ["O", 0.0137, 0.5663, 0.3878], ["O", 0.6585, 0.0887, 0.1029], ["B", 0.1974, 0.6627, 0.1809], ["B", 0.4965, 0.5097, 0.0607], ["O", 0.7704, 0.0385, 0.8108], ["O", 0.5815, 0.7482, 0.2613], ["B", 0.0577, 0.3648, 0.6498], ["B", 0.3499, 0.1986, 0.6978], ["B", 0.6679, 0.3516, 0.5887], ["O", 0.9695, 0.871, 0.3178], ["B", 0.837, 0.6034, 0.2596], ["B", 0.5492, 0.6574, 0.3103], ["B", 0.5182, 0.4877, 0.8542], ["O", 0.3628, 0.625, 0.5342], ["O", 0.2037, 0.1201, 0.1715], ["O", 0.2859, 0.7424, 0.1719], ["B", 0.0242, 0.6375, 0.3035], ["O", 0.2129, 0.9856, 0.6939], ["O", 0.3543, 0.9278, 0.8119], ["O", 0.3398, 0.4178, 0.2424], ["B", 0.1214, 0.9263, 0.9816], ["B", 0.6238, 0.3401, 0.2759], ["O", 0.9026, 0.9089, 0.8315], ["N", 0.3238, 0.9454, 0.5262], ["O", 0.1618, 0.8142, 0.4731], ["B", 0.1473, 0.3653, 0.0571], ["B", 0.3084, 0.577, 0.6163], ["O", 0.8248, 0.558, 0.3629], ["B", 0.6274, 0.9921, 0.5539], ["B", 0.1624, 0.5672, 0.9901], ["N", 0.6666, 0.2532, 0.2129], ["N", 0.1257, 0.6958, 0.287], ["O", 0.5207, 0.9574, 0.5549], ["O", 0.4438, 0.033, 0.3959], ["O", 0.0436, 0.3601, 0.1001], ["O", 0.8097, 0.8591, 0.663], ["B", 0.6958, 0.9143, 0.3825], ["B", 0.8005, 0.8799, 0.5529], ["N", 0.2063, 0.5725, 0.8769], ["B", 0.3374, 0.8037, 0.2487], ["O", 0.1165, 0.355, 0.7445], ["B", 0.2596, 0.8681, 0.4644], ["B", 0.6698, 0.0655, 0.8383], ["N", 0.9172, 0.4295, 0.4807], ["B", 0.5231, 0.3166, 0.7232], ["B", 0.0938, 0.7373, 0.0091], ["B", 0.3199, 0.9083, 0.9197], ["O", 0.656, 0.094, 0.589], ["B", 0.9494, 0.9879, 0.0416], ["O", 0.4749, 0.4656, 0.9529], ["O", 0.3598, 0.1012, 0.6441], ["B", 0.5295, 0.6806, 0.8916], ["B", 0.9538, 0.1257, 0.3336], ["O", 0.1138, 0.8401, 0.0477], ["B", 0.4328, 0.5895, 0.4578], ["B", 0.531, 0.0284, 0.3283], ["B", 0.8438, 0.989, 0.8733], ["O", 0.2825, 0.3882, 0.8336], ["O", 0.1317, 0.7012, 0.7498], ["N", 0.842, 0.3366, 0.1268], ["O", 0.9334, 0.9492, 0.1446], ["O", 0.2508, 0.2395, 0.6998], ["B", 0.2095, 0.2288, 0.1676], ["O", 0.5456, 0.5937, 0.8321], ["O", 0.6001, 0.5199, 0.0936], ["O", 0.5955, 0.5654, 0.2906], ["B", 0.0393, 0.7291, 0.8001], ["O", 0.779, 0.8793, 0.3211], ["O", 0.6172, 0.0186, 0.9213], ["O", 0.8685, 0.1017, 0.374], ["O", 0.3798, 0.8849, 0.0071], ["O", 0.5503, 0.1127, 0.2658], ["N", 0.1341, 0.6497, 0.066], ["B", 0.5485, 0.4267, 0.4421], ["O", 0.2062, 0.277, 0.0688], ["O", 0.0296, 0.7227, 0.912], ["N", 0.1964, 0.2901, 0.272], ["B", 0.8754, 0.3848, 0.5806], ["O", 0.0475, 0.0021, 0.9939], ["O", 0.7561, 0.5986, 0.1843], ["B", 0.123, 0.078, 0.2322], ["B", 0.434, 0.9795, 0.4912], ["O", 0.9363, 0.6485, 0.2349], ["O", 0.5394, 0.4172, 0.7703], ["B", 0.486, 0.856, 0.0067], ["B", 0.2052, 0.4256, 0.5158], ["O", 0.6259, 0.4257, 0.5237], ["O", 0.8826, 0.853, 0.485], ["O", 0.4117, 0.5428, 0.1203]]}, "run_times": ["r²SCAN and HSE06 on the channel's crystal in our DFT code (4 atoms): 11 s on 16 vCPUs (Intel Xeon).", "melt, quench and vibrations of the glass with PET-MAD, 6 runs (137 atoms): 1,628 to 3,449 s each on 4 vCPUs (AMD EPYC, Intel Xeon).", "r²SCAN relaxation of the glass in our DFT code, 6 runs (137 atoms): 357 to 791 s each on 16 vCPUs (AMD EPYC, Intel Xeon).", "levels of the glass in our DFT code, once with HSE06 and twice with dielectric-dependent PBE0, 6 runs (137 atoms): 206 to 301 s each on 16 vCPUs (AMD EPYC).", "melt and quench of the insulator on the channel with PET-MAD, 10 runs (318 atoms): 726 to 1,515 s each on 16 vCPUs (AMD EPYC, Intel Xeon).", "r²SCAN relaxation of the stack in our DFT code, 10 runs (408 atoms): 439 to 1,673 s each on 16 vCPUs (AMD EPYC, Intel Xeon)."]}